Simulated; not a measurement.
{"formula": "C14H20BN", "space_group": "P2_1/m", "property": "refractive index and optical absorption", "method": {"name": "r²SCAN+rVV10 by independent particles, moved to HSE06's gap, without excitons, local fields, phonons or spin–orbit coupling", "program": "dft", "known_error": "In our tests on three crystals of molecules or rare-gas atoms the refractive index was 6 to 9% too high, partly because their relaxed cells are denser than the measured ones."}, "notes": ["Local fields, which are strong in a molecule or a molecular ion, would lower the index most along its bonds, and can halve the birefringence.", "The onsets rest on HSE06's gap, which is too narrow in such crystals, and leave out excitons, which lower a real edge and so take back much of that error, or reverse it. In our two tests, that gap lay 0.3 and 0.4 eV above the measured edge of absorption.", "Coordinates of k are in the reciprocal axes of the conventional cell.", "The remaining notes are on the crystal's structure and ground state.", "In a crystal of molecules, the gap in r²SCAN+rVV10 was typically 35 to 45% narrower than by G₀W₀ in our tests."], "values": {"refractive_index_at_long_wavelengths": 1.73, "electronic_permittivity": 3.01, "refractive_index_at_589_nm": 1.77, "refractive_index_at_589_nm_by_polarisation": {"along b": 1.64, "at 47° from a": 1.79, "at 33° from c": 1.87}, "birefringence_at_long_wavelengths": 0.194, "birefringence_at_589_nm": 0.232, "abbe_number": 26, "onset_of_direct_absorption_at_1_per_μm_eV": 3.77, "onset_above_band_gap_eV": 0.14, "onset_of_direct_absorption_at_10_per_μm_eV": 3.86, "direct_absorption_at_589_nm_per_μm": 0, "efficiency_of_an_ideal_solar_cell_0.5_μm_thick_by_direct_absorption_percent": 0.4}, "structure": {"cell": {"a": 8.299, "b": 6.69, "c": 10.385, "beta": 104.61}, "sites": [["C", "2e", 0.0133, 0.25, 0.0852], ["C", "2e", 0.0827, 0.25, 0.9773], ["C", "2e", 0.4769, 0.25, 0.3151], ["C", "2e", 0.7462, 0.25, 0.9474], ["C", "2e", 0.8074, 0.25, 0.8353], ["C", "2e", 0.8341, 0.25, 0.4519], ["C", "2e", 0.917, 0.25, 0.3354], ["C", "2e", 0.9785, 0.25, 0.85], ["C", "4f", 0.2744, 0.563, 0.5542], ["C", "4f", 0.3467, 0.5535, 0.8048], ["C", "4f", 0.4168, 0.5615, 0.6813], ["H", "2e", 0.029, 0.25, 0.7634], ["H", "2e", 0.0893, 0.25, 0.1863], ["H", "2e", 0.217, 0.25, 0.994], ["H", "2e", 0.3749, 0.25, 0.2241], ["H", "2e", 0.4201, 0.25, 0.3997], ["H", "2e", 0.614, 0.25, 0.9409], ["H", "2e", 0.7217, 0.25, 0.7377], ["H", "2e", 0.9299, 0.25, 0.547], ["H", "4f", 0.0011, 0.6183, 0.6549], ["H", "4f", 0.198, 0.0716, 0.5505], ["H", "4f", 0.2779, 0.087, 0.8032], ["H", "4f", 0.3265, 0.5577, 0.467], ["H", "4f", 0.4509, 0.5494, 0.8946], ["H", "4f", 0.4944, 0.0706, 0.678], ["B", "2e", 0.7703, 0.25, 0.199], ["N", "2e", 0.8478, 0.25, 0.071]], "relaxed_in": "r²SCAN+rVV10", "starting_structure": "a measured one from the Crystallography Open Database"}, "ground_state": {"method": "r²SCAN+rVV10", "program": "dft", "energy_above_hull_meV_per_atom": 148, "magnetic_order": "none"}, "notes_on_the_results": {"notes": ["Every transition is moved up by 0.95 eV, which makes the least direct gap 3.62 eV, as in HSE06. That is also its band gap.", "The transition across r²SCAN+rVV10's least direct gap, at the zone-boundary point k = (0.5, 0, −0.5), is forbidden or nearly so: its Kane energy 2|p|²/m is under 0.01 eV. The first transition at that point whose mean Kane energy is 1 eV or more lies 2.15 eV higher.", "Some polarisation reaches 1 per μm at 3.75 eV, and at 4.01 eV all of them do, a spread of 0.26 eV. The first polarisation lies at 29° from c and the last along b, 90° apart.", "Up to 11 eV, the mean ε₂, smoothed by 0.1 eV, has 5 peaks, of which the lowest in energy and the most prominent are 1.4 at 4.0 eV, 2.4 at 5.8 eV, 3.4 at 6.6 eV and 2.1 at 7.4 eV.", "The remaining notes are on the crystal's structure and ground state.", "Its volume ends 5% smaller than in the measured structure from which it began. The calculation leaves out thermal and zero-point expansion."]}, "run_times": {"this_property": ["HSE06 single point with band energies (72 atoms, 18 k-points, bands at 6 k-points): 33 s on 16 vCPUs (AMD EPYC).", "r²SCAN+rVV10 single point with independent-particle optics (72 atoms, 36 k-points, 18-point k-mesh for the optics, 235 bands, k·p interpolation between the k-points): 38 s on 16 vCPUs (AMD EPYC).", "r²SCAN+rVV10 single point with independent-particle optics (72 atoms, 36 k-points, 1 k-point for the optics, 95 empty bands): 25 s on 16 vCPUs (AMD EPYC).", "Together these used 26 vCPU-minutes."]}}